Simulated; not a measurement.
{"formula": "MgB12C2", "space_group": "Imma", "property": "self-trapping of a carrier as a small polaron", "of": {"carrier": "electron"}, "method": {"name": "r²SCAN supercell at one k-point, searched from several distortions in PBEsol, with the carrier's self-interaction avoided by taking its energy from an orbital of the distorted, neutral cell and its forces from a run with a twentieth of it", "program": "VASP 6.6.1, with our DFT code for the permittivities", "known_error": "In 34 cases in oxides and halides, of which only three were free holes, it agreed with measurement on whether a carrier traps itself."}, "notes": ["Only a few of the crystal's bonds and sites were distorted, so a trap elsewhere isn't ruled out.", "The remaining notes are on the crystal's structure and ground state.", "The gap in r²SCAN is typically 20 to 30% too narrow, by our tests."], "structure": {"cell": {"a": 5.603, "b": 9.802, "c": 7.916}, "sites": [["Mg", "4e", 0, 0.25, 0.1379], ["B", "8h", 0, 0.0936, 0.6814], ["B", "8h", 0, 0.1671, 0.4794], ["B", "16j", 0.1615, 0.0641, 0.3396], ["B", "16j", 0.2396, 0.085, 0.948], ["C", "8h", 0, 0.1619, 0.871]], "relaxed_in": "r²SCAN", "starting_structure": "a calculated one from the Materials Project"}, "values": {"trapping_energy_eV": 0.0}, "ground_state": {"method": "r²SCAN", "program": "our DFT code", "energy_above_hull_meV_per_atom": 0, "magnetic_order": "none"}, "notes_on_the_results": {"notes": ["The supercell has 120 atoms, and its images lie 9.7 Å apart. In that cell, at one mean-value k-point, away from Γ, VASP relaxed five starting distortions with PBEsol, in which none bound the electron, and then the likeliest of them with r²SCAN. In r²SCAN, at that k-point, the undistorted cell's lowest empty orbital is 79% on B and 18% on Mg, counting only what lies within spheres about the atoms, which would miss much of it if it is s-like.", "No self-trapped electron was found. From the likeliest starting structure it spread too far to count as localised in both functionals, even when the forces that it exerts on the atoms were artificially increased. So the trapping energy is given as 0. A large polaron, wider than the cell, isn't ruled out.", "A starting distortion around a single atom was calculated for B and Mg, and for no other element. A lower state may have been missed, since the starting structures covered two of the four sites of B."]}, "run_times": {"this_property": ["Our DFT code, r²SCAN single point (30 atoms, 45 k-points): 6 s on 4 vCPUs (AMD EPYC).", "Our DFT code, r²SCAN DFPT Γ-point phonons, permittivity and Born charges with their ground state (30 atoms, 75 k-points, further k-points of its own for the field's response): 52 s on 16 vCPUs (AMD EPYC)."]}}